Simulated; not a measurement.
{"formula": "ScHf3Te8", "space_group": "R-3m", "property": "plasma frequency and Fermi velocity", "method": {"name": "r²SCAN+rVV10", "program": "The DFT code and BoltzTraP2 26.3.1", "known_error": "In our tests on 28 metals, its plasma frequencies missed the measured ones by 13% in the median and were mostly too high, most of all in the magnets Fe and FeSn, at 1.7 and 2.6 times the measured."}, "notes": ["BoltzTraP2 interpolated the bands from 164 irreducible k-points. The sums over the Fermi surface are at 300 K, without spin–orbit coupling. The plasma frequency is Drude's, unscreened. All electrons are taken to have one mean free path λ, which isn't calculated. Correlations that make electrons heavier are left out."], "values": {"plasma_frequency_eV": 2.53, "rms_fermi_velocity_1e5_m_per_s": 5.87, "resistivity_times_mean_free_path_1e-16_ohm_m2": 47.6, "lowest_plasma_frequency_eV": 1.67, "highest_plasma_frequency_eV": 2.87, "resistivity_times_mean_free_path_along_best_axis_1e-16_ohm_m2": 38.0, "resistivity_times_mean_free_path_along_worst_axis_1e-16_ohm_m2": 96.3}, "structure": {"cell": {"a": 7.94, "c": 20.739}, "sites": [["Sc", "3a", 0, 0, 0], ["Hf", "9e", 0.5, 0, 0], ["Te", "6c", 0, 0, 0.2486], ["Te", "18h", 0.1651, 0.8349, 0.5824]], "relaxed_in": "r²SCAN+rVV10", "starting_structure": "a calculated one from the Alexandria database"}, "ground_state": {"method": "r²SCAN+rVV10", "program": "dft", "energy_above_hull_meV_per_atom": 23, "magnetic_order": "none"}, "notes_on_the_results": {"notes": ["The plasma frequency is 2.87 eV in the ab plane and 1.67 along c, with a root mean square of 2.53. On their own k-mesh, these sums have 0.22 states per eV and atom at the Fermi level.", "The resistivity times λ is 38.0 × 10⁻¹⁶ Ω m² in the ab plane and 96.3 along c, with a harmonic mean of 47.6.", "The remaining notes are on the crystal's structure and ground state.", "The crystal's relaxation began in space group C2/m with 12 atoms in the primitive cell, and ended within 0.03 Å of the higher symmetry of space group R-3m."]}, "run_times": {"this_property": ["r²SCAN+rVV10 single point with band energies, 3 runs (12 atoms, 5×5×5 k-mesh): from 14 s (bands at 58 k-points) to 35 s (bands at 320 k-points) on 16 vCPUs (AMD EPYC), summing to 74 s.", "BoltzTraP2, band interpolation and Boltzmann transport, 2 runs (12 atoms, 3 bands): 3 s (58 irreducible k-points) and 4 s (164 irreducible k-points) on 4 vCPUs (Intel Xeon).", "Together these used 20 vCPU-minutes."]}}